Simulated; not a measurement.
{"material": "Ni3Sn2", "space_group": "Pnma (62)", "method": "Plane-wave PAW DFT in our DFT code, on a perfect, fully ordered crystal, which may really be disordered, or stable only at another pressure or temperature. The main method, r²SCAN, relaxed it at 0 K within its space group, and searched its primitive cell for a lower electronic or magnetic state. Its Fermi surface is in r²SCAN, PBEsol, LAK (the meta-GGA of Lebeda, Aschebrock and Kümmel), HSE06 and r²SCAN with spin–orbit coupling, all from that structure and any moments, with no further search. Spin–orbit coupling is left out unless it's named. The interpolated bands were cut into sheets at a row of energies, for a thermal mean at 295 K, and Chambers's formula was summed over the electrons' semiclassical orbits on them, without magnetic breakdown. Except in any section on phonons, the scattering isn't calculated. Every state is assumed to have either the same mean free path λ or the same relaxation time, whose size then cancels from the weak-field Hall coefficient. In r²SCAN, PBEsol, LAK, HSE06 and r²SCAN with spin–orbit coupling the sheets are the program's coarser ones, since the run with the usual ones failed. The Hall tensors for assumed scattering in r²SCAN, PBEsol, LAK, HSE06 and r²SCAN with spin–orbit coupling, at 295 K, and any bands' parts of them, come instead from further runs, in which our own code summed the weak-field limit of Chambers's formula over the sheets' triangles, with no orbits. Those sheets were cut at the usual accuracy, though in PBEsol, LAK and HSE06 without the program's optional refinement.", "definitions": "The Hall tensor R is that of E = (R B) × J, and is negative for electrons. Its mean is a third of its trace. The Hall density is 1/|eR|, from that mean, and counts the carriers only for a single round pocket. ρλ is the resistivity times an equal path, and its mean is that of the mean conductivity. The Hall mobility is the size of the mean R over the mean resistivity, so in an anisotropic metal it mixes directions. It's left out where the anisotropy is extreme, or puts it above the mobility for every choice of axes. The ballistic conductance is per area of the named plane. x lies along a, y in the plane of a and b, and z at right angles to both.", "tests": "Our tests, as shares of a Hall tensor's largest component (or of 0.5e-10 m³/C, if that is more), for assumed scattering: in the main method, finer meshes and sheets moved about 4,000 metals' tensors at 0 K by a median 0.3%, about one in 100 by over 10%, and the worst by 56%. Our own sum over the triangles stands in for the orbits where the usual sheets failed, where ρλ differs over tenfold between directions, or where the tensors at 0 and 295 K lie very far apart. In PBEsol, VASP with BoltzTraP2 repeated 131 cells of up to 8 atoms within a median 2.5% for equal paths and 5% for equal times, though a tenth were over about 20% off, and the worst 73%. The finer settings moved the mean transverse magnetoresistance at 100 T nm by a median 0.3% of itself and up to 20%, where it's over 0.001%. HSE06's k-mesh is twice as coarse as the others', and neither it nor the phonons' meshes were tested.", "lab_check": "Our Hall coefficients missed their lab check, which was fixed beforehand for equal paths. In 15 nonmagnetic compounds at room temperature, two of them silicides and none an aluminide, the main method's differed from the measured ones by a median 59%, with one sign wrong, and 5 of 14 elements' signs were wrong too. For equal times the compounds' differed by 57%, with no sign wrong. With the phonons' own scattering they differed by 39%, with no sign wrong, in the 14 that gave a value. Most of the measurements are of films or were read off figures, and three doubtful ones were left out. Other studies of three of our worst misses, which we looked for only afterwards, differ from those used by up to tenfold and lie nearer to ours, so these figures may overstate our errors up to twofold.", "series": ["The Ni–Sn system: Hall coefficients"], "doubts": ["Some of these results are doubtful; see the notes after them."], "with_the_phonons'_scattering": "Its phonons weren't calculated, so its stability is unchecked too.", "Hall_coefficient_at_295_K_for_assumed_scattering_1e-10_m3_C": {"r²SCAN": {"equal_mean_free_paths": {"field along a": 1.12, "field along b": 2.7, "field along c": -0.058, "mean": 1.25}, "equal_relaxation_times": {"field along a": 1.78, "field along b": 3.57, "field along c": -0.89, "mean": 1.49}}, "PBEsol": {"equal_mean_free_paths": {"field along a": 0.993, "field along b": 2.71, "field along c": 0.071, "mean": 1.26}, "equal_relaxation_times": {"field along a": 1.77, "field along b": 3.43, "field along c": -0.822, "mean": 1.46}}, "LAK": {"equal_mean_free_paths": {"field along a": 1.2, "field along b": 2.57, "field along c": -0.316, "mean": 1.15}, "equal_relaxation_times": {"field along a": 1.65, "field along b": 3.58, "field along c": -1.11, "mean": 1.38}}, "HSE06": {"equal_mean_free_paths": {"field along a": 1.64, "field along b": 2.99, "field along c": 0.506, "mean": 1.71}, "equal_relaxation_times": {"field along a": 0.934, "field along b": 2.02, "field along c": -0.905, "mean": 0.683}}, "r²SCAN with spin–orbit coupling": {"equal_mean_free_paths": {"field along a": 1.32, "field along b": 2.73, "field along c": 0.005, "mean": 1.35}, "equal_relaxation_times": {"field along a": 2.33, "field along b": 3.6, "field along c": -0.295, "mean": 1.88}}}, "its_mean_for_equal_paths": {"sign": "All 5 methods with a value have it positive, though they share that assumption.", "range_across_methods_1e-10_m3_C": 0.56, "as_percent_of_their_mean_size": 42.0}, "from_that_mean": {"r²SCAN": {"sign": "as of holes", "Hall_density_1e22_per_cm3": 4.98, "Hall_density_per_atom": 0.739, "Hall_mobility_for_each_nm_of_path_cm2_V_s": 0.871}, "PBEsol": {"sign": "as of holes", "Hall_density_1e22_per_cm3": 4.95, "Hall_density_per_atom": 0.736, "Hall_mobility_for_each_nm_of_path_cm2_V_s": 0.884}, "LAK": {"sign": "as of holes", "Hall_density_1e22_per_cm3": 5.41, "Hall_density_per_atom": 0.804, "Hall_mobility_for_each_nm_of_path_cm2_V_s": 0.791}, "HSE06": {"sign": "as of holes", "Hall_density_1e22_per_cm3": 3.65, "Hall_density_per_atom": 0.541, "Hall_mobility_for_each_nm_of_path_cm2_V_s": 1.23}, "r²SCAN with spin–orbit coupling": {"sign": "as of holes", "Hall_density_1e22_per_cm3": 4.62, "Hall_density_per_atom": 0.686, "Hall_mobility_for_each_nm_of_path_cm2_V_s": 0.915}}, "by_band_in_r²SCAN_for_equal_paths": {"about": "The bands near the Fermi level, upwards in energy, but for those with next to no part. Two that a screw axis sticks together on a face of the zone count as one.", "bands": [{"percent_of_the_conductivity": 5.1, "part_of_the_mean_Hall_coefficient_1e-10_m3_C": 0.761}, {"percent_of_the_conductivity": 50.3, "part_of_the_mean_Hall_coefficient_1e-10_m3_C": 4.62}, {"percent_of_the_conductivity": 37.4, "part_of_the_mean_Hall_coefficient_1e-10_m3_C": -3.05}, {"percent_of_the_conductivity": 7.1, "part_of_the_mean_Hall_coefficient_1e-10_m3_C": -1.08}]}, "magnetoresistance": {"about": "The rise of the resistivity in a field, in % and to no finer than 0.001, for equal paths. It depends only on the field times the path. A mean is over fields and currents along x, y and z. These values have no lab check.", "transverse_mean": {"r²SCAN": {"100 T nm": 4.6, "1000 T nm": 84.0}, "PBEsol": {"100 T nm": 4.6, "1000 T nm": 85.0}, "LAK": {"100 T nm": 4.5, "1000 T nm": 81.0}, "HSE06": {"100 T nm": 4.6, "1000 T nm": 90.0}, "r²SCAN with spin–orbit coupling": {"100 T nm": 5.8, "1000 T nm": 100.0}}, "longitudinal_mean": {"r²SCAN": {"100 T nm": 2.3, "1000 T nm": 34.0}, "PBEsol": {"100 T nm": 2.4, "1000 T nm": 34.0}, "LAK": {"100 T nm": 2.3, "1000 T nm": 34.0}, "HSE06": {"100 T nm": 2.6, "1000 T nm": 37.0}, "r²SCAN with spin–orbit coupling": {"100 T nm": 2.1, "1000 T nm": 30.0}}, "in_r²SCAN_at_100_T_nm": {"field along x": {"current along x": 1.9, "current along y": 2.7, "current along z": 3.7}, "field along y": {"current along x": 3.5, "current along y": 1.8, "current along z": 4.5}, "field along z": {"current along x": 8.2, "current along y": 4.8, "current along z": 3.3}}}, "Fermi_surface": {"r²SCAN": {"rho_lambda_1e-16_ohm_m2": {"along a": 10.2, "along b": 16.8, "along c": 19.7, "mean": 14.4}, "mean_speed_1e5_m_s": 4.04, "ballistic_conductance_1e15_S_m2": {"(001)": 0.42, "(100)": 0.652, "(010)": 0.485, "(110)": 0.527, "(101)": 0.569, "(011)": 0.463, "(111)": 0.516}}, "PBEsol": {"rho_lambda_1e-16_ohm_m2": {"along a": 10.0, "along b": 16.9, "along c": 19.3, "mean": 14.3}, "mean_speed_1e5_m_s": 3.86, "ballistic_conductance_1e15_S_m2": {"(001)": 0.426, "(100)": 0.66, "(010)": 0.485, "(110)": 0.529, "(101)": 0.576, "(011)": 0.465, "(111)": 0.52}}, "LAK": {"rho_lambda_1e-16_ohm_m2": {"along a": 10.3, "along b": 16.8, "along c": 20.2, "mean": 14.6}, "mean_speed_1e5_m_s": 4.04, "ballistic_conductance_1e15_S_m2": {"(001)": 0.413, "(100)": 0.644, "(010)": 0.482, "(110)": 0.523, "(101)": 0.56, "(011)": 0.458, "(111)": 0.509}}, "HSE06": {"rho_lambda_1e-16_ohm_m2": {"along a": 9.89, "along b": 16.2, "along c": 19.3, "mean": 14.0}, "mean_speed_1e5_m_s": 5.68, "ballistic_conductance_1e15_S_m2": {"(001)": 0.431, "(100)": 0.673, "(010)": 0.505, "(110)": 0.542, "(101)": 0.583, "(011)": 0.478, "(111)": 0.532}}, "r²SCAN with spin–orbit coupling": {"rho_lambda_1e-16_ohm_m2": {"along a": 10.4, "along b": 17.0, "along c": 20.7, "mean": 14.8}, "mean_speed_1e5_m_s": 3.89, "ballistic_conductance_1e15_S_m2": {"(001)": 0.402, "(100)": 0.637, "(010)": 0.477, "(110)": 0.515, "(101)": 0.553, "(011)": 0.453, "(111)": 0.503}}}, "at_0_K": {"Hall_coefficient_1e-10_m3_C": {"r²SCAN": {"equal_mean_free_paths": {"field along a": 1.83, "field along b": 2.91, "field along c": -0.024, "mean": 1.57}, "equal_relaxation_times": {"field along a": 2.07, "field along b": 3.47, "field along c": -0.822, "mean": 1.57}}}, "largest_change_of_a_component_with_finer_meshes_and_sheets_in_r²SCAN": {"equal_mean_free_paths": {"1e-10_m3_C": 0.004, "percent_of_the_largest_component": 0.1}, "equal_relaxation_times": {"1e-10_m3_C": 0.014, "percent_of_the_largest_component": 0.4}}}, "copper_calculated_likewise": {"Hall_coefficient_at_295_K_1e-10_m3_C": {"with_the_phonons'_scattering": {"r²SCAN": -0.399, "PBEsol": -0.389, "RPBE": -0.477}, "equal_mean_free_paths": {"r²SCAN": -0.357, "PBEsol": -0.358, "LAK": -0.35, "HSE06": -0.375}, "equal_relaxation_times": {"r²SCAN": -0.452, "PBEsol": -0.453, "LAK": -0.444, "HSE06": -0.472}}, "transverse_magnetoresistance_at_100_T_nm_percent": {"r²SCAN": 0.027, "PBEsol": 0.027, "LAK": 0.027, "HSE06": 0.028}}, "structure_in_r²SCAN": {"conventional_cell": {"lengths_A": [7.0922, 5.1602, 8.1165], "angles_deg": [90.0, 90.0, 90.0]}, "primitive_vectors_A": [[7.0922, 0.0, 0.0], [0.0, 5.1602, 0.0], [0.0, 0.0, 8.1165]], "fractional_sites": [["Ni", 0.0922, 0.25, 0.1275], ["Ni", 0.4078, 0.75, 0.6275], ["Ni", 0.9078, 0.75, 0.8725], ["Ni", 0.5922, 0.25, 0.3725], ["Ni", 0.2356, 0.5042, 0.8759], ["Ni", 0.2644, 0.4958, 0.3759], ["Ni", 0.7644, 0.0042, 0.1241], ["Ni", 0.7356, 0.9958, 0.6241], ["Ni", 0.7644, 0.4958, 0.1241], ["Ni", 0.7356, 0.5042, 0.6241], ["Ni", 0.2356, 0.9958, 0.8759], ["Ni", 0.2644, 0.0042, 0.3759], ["Sn", 0.4038, 0.25, 0.6407], ["Sn", 0.0962, 0.75, 0.1407], ["Sn", 0.5962, 0.75, 0.3593], ["Sn", 0.9038, 0.25, 0.8593], ["Sn", 0.4395, 0.25, 0.0963], ["Sn", 0.0605, 0.75, 0.5963], ["Sn", 0.5605, 0.75, 0.9037], ["Sn", 0.9395, 0.25, 0.4037]]}, "notes_on_the_results": {"doubts": ["In HSE06 the program warned of a possible lower state, with a gap or unpaired spins, though true metals can get that warning too. None was searched for.", "In r²SCAN its bands' parts of the mean Hall coefficient for equal paths nearly cancel, so unequal scattering could change even its sign."]}, "run_times": ["r²SCAN relaxation of the crystal, with a search for lower electronic states, in our DFT code (20 atoms): 1,106 s on 32 vCPUs (Intel Xeon).", "r²SCAN Fermi sheets at 295 K, with their orbits in a magnetic field, in our DFT code, in which at least one calculation stopped for want of memory, 2 runs: 337 to 341 s each on 16 vCPUs (AMD EPYC, AMD EPYC 9755).", "r²SCAN Fermi sheets at 295 K, with their orbits in a magnetic field, in our DFT code (20 atoms): 295 s on 32 vCPUs (AMD EPYC).", "r²SCAN Fermi sheets at 0 K, with their orbits in a magnetic field, in our DFT code, 2 runs (20 atoms): 95 to 214 s each on 16 vCPUs (AMD EPYC).", "PBEsol Fermi sheets at 295 K, with their orbits in a magnetic field, in our DFT code, in which at least one calculation stopped for want of memory, 2 runs: 284 to 694 s each on 16 vCPUs (AMD EPYC, Intel Xeon).", "PBEsol Fermi sheets at 295 K, with their orbits in a magnetic field, in our DFT code (20 atoms): 842 s on 32 vCPUs (Intel Xeon).", "LAK Fermi sheets at 295 K, with their orbits in a magnetic field, in our DFT code, in which at least one calculation stopped for want of memory, 2 runs: 172 to 1,008 s each on 16 vCPUs (AMD EPYC 9R45, Intel Xeon).", "LAK Fermi sheets at 295 K, with their orbits in a magnetic field, in our DFT code (20 atoms): 368 s on 32 vCPUs (Intel Xeon).", "HSE06 Fermi sheets at 295 K, with their orbits in a magnetic field, in our DFT code, in which at least one calculation stopped for want of memory: 1,547 s on 16 vCPUs (Intel Xeon).", "HSE06 Fermi sheets at 295 K, with their orbits in a magnetic field, in our DFT code (20 atoms): 347 s on 16 vCPUs (AMD EPYC).", "r²SCAN with spin–orbit coupling Fermi sheets at 295 K, with their orbits in a magnetic field, in our DFT code, in which at least one calculation stopped for want of memory, 2 runs: 778 to 1,056 s each on 16 vCPUs (AMD EPYC 9755, AMD EPYC 9R45).", "r²SCAN with spin–orbit coupling Fermi sheets at 295 K, with their orbits in a magnetic field, in our DFT code (20 atoms): 880 s on 32 vCPUs (Intel Xeon).", "r²SCAN Fermi sheets at 295 K, for the sum over their triangles, in our DFT code, in which at least one calculation stopped for want of memory: 428 s on 16 vCPUs (Intel Xeon).", "r²SCAN Fermi sheets at 295 K, for the sum over their triangles, in our DFT code, in which at least one calculation stopped for want of memory: 874 s on 32 vCPUs (Intel Xeon).", "r²SCAN Fermi sheets at 295 K, for the sum over their triangles, in our DFT code (20 atoms): 2,324 s on 32 vCPUs (AMD EPYC).", "PBEsol Fermi sheets at 295 K, for the sum over their triangles, in our DFT code, in which at least one calculation stopped for want of memory: 231 s on 16 vCPUs (AMD EPYC).", "PBEsol Fermi sheets at 295 K, for the sum over their triangles, in our DFT code, in which at least one calculation stopped for want of memory: 349 s on 32 vCPUs (AMD EPYC).", "PBEsol Fermi sheets at 295 K, for the sum over their triangles, in our DFT code (20 atoms): 984 s on 32 vCPUs (AMD EPYC).", "LAK Fermi sheets at 295 K, for the sum over their triangles, in our DFT code, in which at least one calculation stopped for want of memory: 505 s on 16 vCPUs (Intel Xeon).", "LAK Fermi sheets at 295 K, for the sum over their triangles, in our DFT code, in which at least one calculation stopped for want of memory: 438 s on 32 vCPUs (Intel Xeon).", "LAK Fermi sheets at 295 K, for the sum over their triangles, in our DFT code (20 atoms): 625 s on 32 vCPUs (AMD EPYC).", "HSE06 Fermi sheets at 295 K, for the sum over their triangles, in our DFT code, in which at least one calculation stopped for want of memory: 1,313 s on 16 vCPUs (Intel Xeon).", "HSE06 Fermi sheets at 295 K, for the sum over their triangles, in our DFT code (20 atoms): 721 s on 32 vCPUs (AMD EPYC).", "r²SCAN with spin–orbit coupling Fermi sheets at 295 K, for the sum over their triangles, in our DFT code, in which at least one calculation stopped for want of memory, 2 runs: 766 to 914 s each on 16 vCPUs (AMD EPYC).", "r²SCAN with spin–orbit coupling Fermi sheets at 295 K, for the sum over their triangles, in our DFT code, in which at least one calculation stopped for want of memory, 2 runs: 400 to 567 s each on 32 vCPUs (AMD EPYC).", "r²SCAN with spin–orbit coupling Fermi sheets at 295 K, for the sum over their triangles, in our DFT code, 2 runs (20 atoms): 1,071 to 4,237 s each on 32 vCPUs (AMD EPYC, Intel Xeon)."]}